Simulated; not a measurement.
{"formula": "WCo5Pt6", "space_group": "Cmmm", "property": "plasma frequency and Fermi velocity", "method": {"name": "r²SCAN", "program": "The DFT code and BoltzTraP2 26.3.1", "known_error": "In our tests on 28 metals, its plasma frequencies missed the measured ones by 13% in the median and were mostly too high, most of all in the magnets Fe and FeSn, at 1.7 and 2.6 times the measured."}, "notes": ["BoltzTraP2 interpolated the bands from 551 irreducible k-points. The sums over the Fermi surface are at 300 K, without spin–orbit coupling. The plasma frequency is Drude's, unscreened. All electrons are taken to have one mean free path λ, which isn't calculated. Correlations that make electrons heavier are left out.", "These are the figures of the magnetic order that is given, and can change much with that order.", "The remaining notes are on the crystal's structure and ground state.", "r²SCAN puts the magnetic metals Cr, Fe and Co too low in energy beside many of their compounds, so one that has been made can seem unstable, most of all where that element is among its competing phases.", "r²SCAN can give a metal moments that are too large, or that the real one lacks, and can choose the wrong order."], "structure": {"cell": {"a": 3.814, "b": 11.551, "c": 7.462}, "sites": [["W", "2a", 0, 0, 0], ["Co", "2d", 0, 0, 0.5], ["Co", "4i", 0, 0.337, 0], ["Co", "4j", 0, 0.3335, 0.5], ["Pt", "4l", 0, 0.5, 0.2528], ["Pt", "8n", 0, 0.1678, 0.2485]], "relaxed_in": "r²SCAN", "starting_structure": "a calculated one from the Alexandria database"}, "values": {"plasma_frequency_eV": 3.7, "rms_fermi_velocity_1e5_m_per_s": 3.75, "resistivity_times_mean_free_path_1e-16_ohm_m2": 15.4, "lowest_plasma_frequency_eV": 3.54, "highest_plasma_frequency_eV": 3.81, "resistivity_times_mean_free_path_along_best_axis_1e-16_ohm_m2": 14.7, "resistivity_times_mean_free_path_along_worst_axis_1e-16_ohm_m2": 15.9, "spin_polarisation_of_current_percent": 21}, "ground_state": {"method": "r²SCAN", "program": "dft", "energy_above_hull_meV_per_atom": 27, "magnetic_order": "ferrimagnetic"}, "notes_on_the_results": {"notes": ["The plasma frequency is 3.81 eV along c, 3.75 along a and 3.54 along b, with a root mean square of 3.70.", "The resistivity times λ is 14.7 × 10⁻¹⁶ Ω m² along a, 15.8 along b and 15.9 along c, with a harmonic mean of 15.4.", "The mean plasma frequency is 2.87 eV for the majority spin and 2.33 eV for the minority spin, which add in squares. In these sums the two spins have 0.18 and 0.34 states per eV and atom, with root-mean-square velocities of 4.96 and 2.91 × 10⁵ m/s. With one relaxation time, the current's spin polarisation is 21%, in favour of the majority spin."]}, "run_times": {"this_property": ["r²SCAN single point with band energies, 6 runs (12 atoms, 540 k-points, spin-polarised): from 36 s (bands at 275 k-points) to 83 s (bands at 204 k-points) on 16 vCPUs (Intel Xeon), summing to 6.3 min.", "BoltzTraP2, band interpolation and Boltzmann transport, 3 runs (12 atoms, 16 bands): from 7 s (88 irreducible k-points) to 11 s (551 irreducible k-points) on 4 vCPUs (AMD EPYC), summing to 27 s.", "Together these used 1.7 vCPU-hours."]}}